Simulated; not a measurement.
{"formula": "Ti5Pd4Pt", "space_group": "P4/mmm", "property": "relaxed structure and formation energy", "method": {"name": "r²SCAN", "program": "dft", "known_error": "On alloys and other crystals with few anions or none in our tests, it missed measured formation enthalpies by 0.05 eV per atom and volumes by 1.5% on average. Its competing phases and elements may have used any of our builds. Put on one zero, their energies agreed within 0.13 meV per atom in nine of ten, but about one magnetic run in fifty ended in another state."}, "notes": ["A learned potential took the relaxation's first steps, and DFT finished it. No distortion of lower symmetry was looked for, except any that an order of spins or orbitals brings, so the crystal may be unstable against one.", "The values with spin–orbit coupling rest on a further run, with no atom moved and the spins started along c. All the others leave it out.", "The hull is built from a list of measured and predicted phases of these elements, in the same method. Most of those were relaxed by a learned potential and then loosely by DFT, which in a few left the potential's cell as it was.", "In our tests the cohesive energies of 22 transition metals missed by 0.4 eV per atom on average, and a compound carries its elements' errors in proportion.", "The states at the Fermi level are averaged over about 0.1 eV.", "A label such as Ti1 counts that element's sites, in the structure's order.", "The formation energy is relative to ω-Ti (lower in r²SCAN than its usual form), fcc Pd (ferromagnetic in r²SCAN, unlike the real metal; the moments lower that metal by about 10 meV per Pd atom) and fcc Pt.", "Our list of phases has no other structure of this formula, so none was compared.", "r²SCAN can give a metal moments that are too large, or that the real one lacks, and can choose the wrong order."], "caution": "Some of these results are doubtful; see the notes after them.", "values": {"formation_energy_eV_per_atom": -0.635, "energy_above_hull_meV_per_atom": 32, "cohesive_energy_eV_per_atom": 5.19, "band_gap_eV": 0.0, "states_at_fermi_level_per_eV_per_atom": 0.76, "unenhanced_sommerfeld_coefficient_mJ_per_K2_per_mol_of_atoms": 1.78, "density_g_per_cm3": 9.26, "volume_Å3_per_atom": 15.42, "magnetic_order": "antiferromagnetic", "kind_of_order_is_decided_in_this_method": false, "net_moment_μB_per_formula_unit": 0.0, "formation_energy_with_spin_orbit_eV_per_atom": -0.633, "band_gap_with_spin_orbit_eV": 0.0, "states_at_fermi_level_with_spin_orbit_per_eV_per_atom": 0.76, "dimensions_of_bonding": 3, "is_polar": false, "nearest_neighbours_Å": {"Ti–Pd": 2.77, "Ti–Pt": 2.77}, "neighbours": {"Ti1": "8 Pd at 2.78 Å and 4 Ti at 2.83 Å [cuboctahedron]", "Ti2": "8 Pd at 2.77 Å and 4 Ti at 2.83 Å [cuboctahedron]", "Ti3": "4 Pt at 2.77 Å, 4 Pd at 2.79 Å and 4 Ti at 2.83 Å [cuboctahedron]", "Pd1": "8 Ti (4 at 2.77 and 4 at 2.78 Å) and 4 Pd at 2.83 Å [cuboctahedron]", "Pd2": "8 Ti (4 at 2.77 and 4 at 2.79 Å) and 4 Pd at 2.83 Å [cuboctahedron]", "Pt": "8 Ti at 2.77 Å and 4 Pt at 2.83 Å [cuboctahedron]"}, "shortest_distances_of_other_pairs_Å": {"Pd–Pt": 3.87}, "lowest_mixture_of_other_formulas": [{"formula": "Ti3Pd5", "space_group": "P4/mmm", "share_of_atoms": 0.6, "formation_energy_eV_per_atom": -0.63, "structure_is_from": "the Materials Project"}, {"formula": "Ti3Pt", "space_group": "Pm-3n", "share_of_atoms": 0.2, "formation_energy_eV_per_atom": -0.694, "structure_is_from": "the Materials Project"}, {"formula": "Ti5PdPt2", "space_group": "P-4m2", "share_of_atoms": 0.2, "formation_energy_eV_per_atom": -0.756, "structure_is_by_analogy": true}], "energy_above_that_mixture_meV_per_atom": 32}, "structure": {"cell": {"a": 2.828, "c": 19.285}, "sites": [["Ti", "1a", 0, 0, 0], ["Ti", "2g", 0, 0, 0.1998], ["Ti", "2g", 0, 0, 0.4006], ["Pd", "2h", 0.5, 0.5, 0.1002], ["Pd", "2h", 0.5, 0.5, 0.2995], ["Pt", "1d", 0.5, 0.5, 0.5]], "relaxed_in": "r²SCAN", "before_relaxation": {"source": "a calculated one from the Alexandria database", "space_group": "P4/mmm", "cell": {"a": 2.844, "c": 19.34}, "sites": [["Ti", "1a", 0, 0, 0], ["Ti", "2g", 0, 0, 0.1999], ["Ti", "2g", 0, 0, 0.4008], ["Pd", "2h", 0.5, 0.5, 0.1001], ["Pd", "2h", 0.5, 0.5, 0.2996], ["Pt", "1d", 0.5, 0.5, 0.5]]}}, "notes_on_the_results": {"notes": ["The magnetic order is undecided, since the lowest states are too close to rank with confidence."]}, "run_times": {"relaxation_and_ground_state": ["The learned potential PET-MAD, first guess at the structure, which DFT may not use (10 atoms): 9 s on 4 vCPUs (AMD EPYC).", "r²SCAN single point, 18 runs (10 atoms): from 10 s (196 k-points, light settings) to 67 s (576 k-points, spin-polarised) on 4 vCPUs (AMD EPYC), summing to 7.7 min.", "r²SCAN single point, 15 runs (spin-polarised): from 10 s (20 atoms, 100 k-points, light settings) to 84 s (40 atoms, 144 k-points) on 16 vCPUs (AMD EPYC), summing to 5.6 min.", "r²SCAN relaxation, 6 runs (spin-polarised): from 12 s (10 atoms, 242 k-points, 6 steps) to 2.5 min (40 atoms, 144 k-points, 5 steps) on 16 vCPUs (AMD EPYC), summing to 5.9 min.", "r²SCAN single point, 4 runs (20 atoms, 98 k-points, spin-polarised, light settings): 2.8 to 3.9 min each on 4 vCPUs (AMD EPYC), summing to 14 min.", "r²SCAN single point, 4 runs (20 atoms, 121 k-points, spin-polarised, light settings): 51 to 65 s each on 16 vCPUs (AMD EPYC), summing to 3.9 min.", "r²SCAN single point with band energies (20 atoms, 288 k-points, bands at 115 k-points, spin-polarised): 50 s on 16 vCPUs (AMD EPYC).", "r²SCAN single point with density of states (20 atoms, 100 k-points, 800-point k-mesh for the density of states, spin-polarised): 37 s on 16 vCPUs (AMD EPYC).", "r²SCAN+SOC single point with density of states (20 atoms, 100 k-points, 800-point k-mesh for the density of states): 2.3 min on 16 vCPUs (AMD EPYC).", "Together these used 6.6 vCPU-hours."]}}